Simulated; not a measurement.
{"formula": "Sr2ZnSb2", "space_group": "Cmc2_1", "property": "electronic permittivity and Born charges", "method": {"name": "HSE06 perturbation theory, with the ions held, on the structure from r²SCAN+rVV10", "program": "dft", "known_error": "In our tests of HSE06 on 19 crystals without moments, the electronic permittivity was typically 2% from the measured one, and at worst 35% too low."}, "notes": ["The structure's stability wasn't tested in HSE06.", "The values leave out spin–orbit coupling.", "The remaining notes are on the crystal's structure and ground state.", "Without spin–orbit coupling, a narrow gap in r²SCAN+rVV10 of a compound of Sb, Te, Hg or Tl can be too wide as well as too narrow.", "With spin–orbit coupling a gap in r²SCAN+rVV10 is usually too narrow, so it needn't be nearer the real one than the gap without."], "caution": "Some of these results are doubtful; see the notes after them.", "structure": {"cell": {"a": 4.641, "b": 17.442, "c": 7.847}, "sites": [["Sr", "4a", 0, 0.0257, 0], ["Sr", "4a", 0, 0.2072, 0.3169], ["Zn", "4a", 0, 0.4117, 0.1493], ["Sb", "4a", 0, 0.1641, 0.7284], ["Sb", "4a", 0, 0.4339, 0.7873]], "relaxed_in": "r²SCAN+rVV10", "starting_structure": "a calculated one from the Open Quantum Materials Database"}, "values": {"electronic_permittivity": null, "refractive_index": null, "principal_refractive_indices": null, "birefringence": null, "reflectance_below_the_gap": null, "electronic_polarisability_Å3_per_formula_unit": null, "electronic_permittivity_tensor": null, "born_charges_e": null}, "ground_state": {"method": "r²SCAN+rVV10", "program": "dft", "energy_above_hull_meV_per_atom": 23, "magnetic_order": "none"}, "notes_on_the_results": {"notes": ["Those differ slightly, which adds to the error of any difference between the runs, and can by itself fail a check.", "The numbers that follow are only as calculated, and are too unsure to count as results. The response to a field didn't converge with the k-points of our usual mesh, and no finer one was run.", "Electronic permittivity ε∞, with the ions held: 9.76 along a, 9.04 along b and 9.65 along c, with a mean of 9.48. Well below the gap and above the vibrations, the mean gives a refractive index of 3.079, and the birefringence is 0.118.", "Born charges in e, as means over directions: Sr1 +1.94 (principal values +1.24, +2.22 and +2.35), Sr2 +2.50 (principal values +1.67, +2.27 and +3.56), Zn +1.83 (principal values +1.43, +1.84 and +2.24), Sb1 −3.14 (principal values −3.58, −3.19 and −2.65), Sb2 −3.13 (principal values −3.54, −3.15 and −2.71).", "Where the gap without exact exchange is narrow or closed, as it is here, HSE06's electronic permittivity can be far off.", "The remaining notes are on the crystal's structure and ground state.", "The crystal lies 23 meV per atom above another structure of this formula, one built by analogy with a form of Ba₂ZnSb₂, in space group Ibam."]}, "run_times": {"this_property": ["HSE06 single point (10 atoms, 36 k-points): 39 s on 16 vCPUs (Intel Xeon).", "HSE06 DFPT permittivity and Born charges with their ground state (10 atoms, 36 k-points): 22 min on 32 vCPUs (Intel Xeon).", "r²SCAN DFPT permittivity and Born charges with their ground state (10 atoms, 36 k-points): 91 s on 16 vCPUs (Intel Xeon).", "r²SCAN DFPT permittivity and Born charges with their ground state (10 atoms, 80 k-points, 640-point k-mesh for the density and further k-points of its own for the field's response): 3.0 min on 16 vCPUs (Intel Xeon).", "Together these used 13 vCPU-hours."]}}